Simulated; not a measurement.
{"formula": "NaFeVSe3", "space_group": "P2_1/m", "property": "plasma frequency and Fermi velocity", "method": {"name": "r²SCAN", "program": "The DFT code and BoltzTraP2 26.3.1", "known_error": "In our tests on 28 metals, its plasma frequencies missed the measured ones by 13% in the median and were mostly too high, most of all in the magnets Fe and FeSn, at 1.7 and 2.6 times the measured."}, "notes": ["BoltzTraP2 interpolated the bands from 608 irreducible k-points. The sums over the Fermi surface are at 300 K, without spin–orbit coupling. The plasma frequency is Drude's, unscreened. All electrons are taken to have one mean free path λ, which isn't calculated. Correlations that make electrons heavier are left out.", "These are the figures of the magnetic order that is given, and can change much with that order.", "The remaining notes are on the crystal's structure and ground state.", "Without a U, r²SCAN can turn an insulating sulfide or selenide with moments into a metal, as r²SCAN did GaV₄S₈ in our tests, though most such metals had no gap in HSE06 either.", "r²SCAN can give a metal moments that are too large, or that the real one lacks, and can choose the wrong order."], "caution": "Some of these results are doubtful; see the notes after them.", "structure": {"cell": {"a": 7.822, "b": 3.657, "c": 9.291, "beta": 109.07}, "sites": [["Na", "2e", 0.2639, 0.25, 0.2398], ["Fe", "2e", 0.4176, 0.25, 0.9015], ["V", "2e", 0.8167, 0.25, 0.3377], ["Se", "2e", 0.4049, 0.25, 0.6433], ["Se", "2e", 0.7584, 0.25, 0.0424], ["Se", "2e", 0.9429, 0.25, 0.6326]], "relaxed_in": "r²SCAN", "starting_structure": "a calculated one from the Alexandria database"}, "values": {"plasma_frequency_eV": 1.19, "rms_fermi_velocity_1e5_m_per_s": 2.76, "resistivity_times_mean_free_path_1e-16_ohm_m2": 107, "lowest_plasma_frequency_eV": 0.26, "highest_plasma_frequency_eV": 1.99, "resistivity_times_mean_free_path_along_best_axis_1e-16_ohm_m2": 40.7, "resistivity_times_mean_free_path_along_worst_axis_1e-16_ohm_m2": null, "spin_polarisation_of_current_percent": 7}, "ground_state": {"method": "r²SCAN", "program": "dft", "energy_above_hull_meV_per_atom": 19, "magnetic_order": "ferrimagnetic", "kind_of_order_is_decided_in_this_method": false}, "notes_on_the_results": {"notes": ["The plasma frequency is 1.99 eV along b, 0.51 at 16° from [101] and 0.26 at 5° from [10−1], with a root mean square of 1.19.", "The resistivity times λ is 40.7 × 10⁻¹⁶ Ω m² along b, 387 at 13° from [101] and 1300 at 3° from [10−1], with a harmonic mean of 107. A product of over 999 isn't given as a value, since it is only rough, and the k-mesh's noise can make it far too low.", "The mean plasma frequency is 0.87 eV for the majority spin and 0.81 eV for the minority spin, which add in squares. In these sums the two spins have 0.04 and 0.11 states per eV and atom, with root-mean-square velocities of 3.88 and 2.20 × 10⁵ m/s. With one relaxation time, the current's spin polarisation is 7%, in favour of the majority spin.", "Its free electrons move almost only along one direction. Such a metal often opens a gap by a Peierls distortion, which needs a larger cell or less symmetry than the relaxation allows.", "In this method it has few carriers, whose number rests on a slight overlap of the bands, so these figures are only rough.", "The remaining notes are on the crystal's structure and ground state.", "The magnetic order is undecided, since the lowest states are too close to rank with confidence."]}, "run_times": {"this_property": ["r²SCAN single point with band energies, 5 runs (12 atoms, 360 k-points, spin-polarised): from 44 s (bands at 320 k-points) to 2.8 min (bands at 608 k-points) on 16 vCPUs, summing to 6.8 min.", "BoltzTraP2, band interpolation and Boltzmann transport, 3 runs (12 atoms, 10 bands): from 3 s (84 irreducible k-points) to 5 s (608 irreducible k-points) on 4 vCPUs (AMD EPYC), summing to 11 s.", "Together these used 1.8 vCPU-hours."]}}